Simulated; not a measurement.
{"property": "charge levels of a point defect", "host": "α-Al₂O₃", "formula": "Al2O3", "space_group": "R-3c", "defect": "an interstitial H", "symbol": "H_i", "method": "The defects' values and the gaps are calculated by DFT, and not measured. The main ones are the hybrid HSE06's, with PBE0's and r²SCAN's beside them where those were obtained. The program is the DFT code, a plane-wave PAW code, at 420 eV, with one mean-value k-point in each supercell. In every functional the cell is held at r²SCAN's lattice, and the host's sites and the distances between them are r²SCAN's. At each charge r²SCAN relaxed many starts in the small cell (sites, bonds made or broken, spins and random moves), and the best of those in the main cell. HSE06 then relaxed the best few at the charges that might be stable, with further starts where a carrier might settle on one atom. PBE0, whose gap is wider, relaxed HSE06's lowest states again. Charged cells have Kumagai and Oba's correction (Phys. Rev. B 89, 195205), by our own code, with the static permittivity. Band edges are the perfect crystal's in the same functional, a hybrid's from a coarse mesh plus r²SCAN's change to a fine one, and they aren't shifted to the measured gap. As a check of the size, r²SCAN's lowest structures were relaxed again in the large cell. There is no spin–orbit coupling, dispersion term or vibrational energy. Each run's spin is collinear and fixed. Open shells with no net spin were tried only on dangling bonds in a covalent crystal, or where some moments had turned over by themselves. Holes on separate anions were mostly tried only with parallel spins, so their net spin is undecided.", "known_error": "Against 60 measured levels of pairs, most of them in Si and none a deep one in an oxide, this method's HSE06 missed by 0.09 eV on average and by at most 0.42, so close levels or spins may be in the wrong order, and 14 of the 60 came out metastable or at or beyond a band's edge. Against 18 measured binding energies HSE06 missed by 0.21 eV on average and by at most 0.74, nearly always binding too strongly. Other functionals' values weren't checked against measurements. Levels in wide-gap oxides and nitrides are probably less sure, since they move with the share of exact exchange. The large cell moved about 95% of r²SCAN's levels and bindings by 0.09 eV or less, though it tends to move a layered host's further. Searching 61 defects again, with three times the random moves, found a lower state in HSE06 for 5 of them, by 0.2 to 0.5 eV, and at 7 of 183 stable charges.", "definitions": "Each charge has the lowest sites, shape and spin that were found for it, so a level may join states on unlike sites. Levels are thermodynamic. Stable charges, structures and unlabelled values are HSE06's. A level at or just beyond an edge is of a localised state, and may lie inside the real gap, above all where HSE06's is too narrow. Another functional's values are for the same charges, from its own valence band, and may lie outside its own gap. They're left out where no such state was obtained in it, or its lowest isn't counted. A state isn't counted if a carrier has over 30% of its weight spread on the far half of the atoms, so shallow, hydrogen-like levels are missing, and such a donor or acceptor shows as charged across the gap. Nor is one in which the host breaks down at an extreme charge, by joining its anions with more holes than the parts bring or by further atoms leaving their sites, though most that have a milder charge's shape do count, as do most pairs with v_O at +2. Such states weren't searched in full. A state's energy is its cell's less the perfect cell's, with its electrons exchanged at the valence band's top and no reservoir for its atoms. Its nearest atoms are in Å from its middle. An atom's moment is the spin in its share of the cell, which can be a neighbour's dangling bond's. A small v is a vacancy.", "notes_with_values_in_HSE06_unless_they_name_another_method": [], "band_gap_eV": {"HSE06": 8.11, "PBE0": 8.86, "r2SCAN": 7.14}, "stable_charges_in_HSE06": [1, -1], "charge_transition_levels": [{"transition": "(+1/-1)", "above_valence_band_eV": {"HSE06": 5.49, "PBE0": 5.87, "r2SCAN": 4.64, "r2SCAN_in_the_large_cell": 4.64}, "below_conduction_band_in_HSE06_eV": 2.62}], "levels_of_metastable_charges_between": [{"transition": "(+1/0)", "above_valence_band_eV": {"HSE06": 6.06, "PBE0": 6.45, "r2SCAN": 5.1, "r2SCAN_in_the_large_cell": 5.1}, "below_conduction_band_in_HSE06_eV": 2.04}, {"transition": "(0/-1)", "above_valence_band_eV": {"HSE06": 4.91, "PBE0": 5.3, "r2SCAN": 4.18, "r2SCAN_in_the_large_cell": 4.17}, "below_conduction_band_in_HSE06_eV": 3.19}], "states": [{"method": "HSE06", "charge": 1, "stable_for_fermi_levels_eV": [0.0, 5.49], "net_spin_μB": 0, "structure": "One H lies between the sites, with 1 O at 0.99 Å.", "energy_eV": {"HSE06": -18.216}, "of_which_Kumagai_Oba_correction_eV": 0.186, "nearest_atoms": ["H 0.00 0.00 0.00", "O -0.59 0.26 -0.75", "O 0.16 -1.13 1.28", "Al -1.56 -1.17 0.56", "Al 1.04 0.32 -1.80", "O 0.01 1.67 1.35", "O 1.84 -1.07 -0.84", "Al -1.49 1.75 0.07", "Al 0.94 0.31 2.23", "O -0.74 -2.32 -0.83", "O 1.67 1.77 -0.84", "O -2.18 0.40 1.33"]}, {"method": "HSE06", "charge": 0, "stable_for_fermi_levels_eV": null, "net_spin_μB": 1, "structure": "One H lies between the sites, with 2 Al at 1.93 Å and 6 O at 2.03 Å. Its largest moments, in μB, are 0.65 on H.", "energy_eV": {"HSE06": -12.153}, "of_which_Kumagai_Oba_correction_eV": 0}, {"method": "HSE06", "charge": -1, "stable_for_fermi_levels_eV": [5.49, 8.11], "net_spin_μB": 0, "structure": "One H lies between the sites, with 2 Al at 1.65 Å.", "energy_eV": {"HSE06": -7.242}, "of_which_Kumagai_Oba_correction_eV": 0.138, "nearest_atoms": ["H 0.00 0.00 0.00", "Al 0.00 0.00 1.65", "Al 0.00 0.00 -1.65", "O 1.80 -0.11 -1.13", "O 0.99 1.50 1.13", "O 0.81 -1.61 1.13", "O -0.81 1.61 -1.13", "O -1.80 0.11 1.13", "O -0.99 -1.50 -1.13"]}], "search": {"charges_tried": [-3, -2, -1, 0, 1], "r2SCAN_relaxations_in_the_small_cell": 304, "r2SCAN_relaxations_in_the_main_cell": 22, "HSE06_relaxations": 4}, "host_crystal": {"lattice": "relaxed in r²SCAN", "primitive_cell_Å": ["-4.7587 0.0000 0.0000", "2.3794 -4.1212 0.0000", "-2.3794 1.3737 4.3315"], "atoms_Å": ["Al -4.7587 0.0000 1.9243", "Al 0.0000 -2.7474 2.4072", "Al -2.3794 -1.3737 0.2415", "Al -2.3794 -1.3737 4.0901", "O -3.3008 0.0000 3.2487", "O -1.4579 -2.7474 1.0829", "O -3.1083 -2.8586 3.2487", "O -1.6504 0.1112 1.0829", "O -0.7289 -1.2626 3.2487", "O -4.0298 -1.4849 1.0829"], "static_permittivity_in_r2SCAN_xx_yy_zz": [9.3, 9.3, 11.3], "supercells": {"small": {"atoms": 80, "nearest_image_Å": 9.5}, "main": {"atoms": 190, "nearest_image_Å": 12.7, "matrix": [[-2, -3, -1], [0, 2, -1], [3, 0, -1]], "k_point": [0.23, -0.23, -0.25]}, "large": {"atoms": 380, "nearest_image_Å": 16.1}}}, "run_times": ["search of many r²SCAN relaxations, four at a time, in the small cell, 5 runs (81 atoms): 349 to 1,053 s each on 16 vCPUs (AMD EPYC).", "r²SCAN relaxation, in the main cell, 23 runs: 32 to 177 s each on 8 vCPUs (AMD EPYC).", "HSE06 band edges, in the primitive cell (10 atoms): 9 s on 32 vCPUs (AMD EPYC).", "r²SCAN band edges, in the primitive cell, 2 runs (10 atoms): 8 to 29 s each on 32 vCPUs (AMD EPYC).", "HSE06 relaxation, in the main cell, 5 runs: 5 to 10 s each on one H100.", "r²SCAN relaxation, in the large cell: 32 s on 32 vCPUs (AMD EPYC).", "r²SCAN relaxation, in the large cell, 3 runs: 5 to 7 s each on one H100.", "PBE0 relaxation, in the main cell, 4 runs: 5 to 7 s each on one H100.", "PBE0 band edges, in the primitive cell (10 atoms): 10 s on 32 vCPUs (AMD EPYC)."]}